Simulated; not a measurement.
{"formula": "AlGeSe", "space_group": "R-3m", "property": "electronic permittivity and Born charges", "method": {"name": "HSE06 perturbation theory, with the ions held, on the structure from r²SCAN+rVV10", "program": "dft", "known_error": "In our tests of HSE06 on 19 crystals without moments, the electronic permittivity was typically 2% from the measured one, and at worst 35% too low."}, "notes": ["The indices and the reflectance, at normal incidence, hold well below the gap and above the vibrations, and the polarisability is by Clausius and Mossotti's relation. A single permittivity is a mean over directions, and the single index and the reflectance follow from the mean electronic permittivity. The principal indices are listed lowest first, and the birefringence is their spread.", "Tensors have x along a and y in the plane of a and b, and a Born tensor is that of the atom at its site's listed position, with a row for each direction of the field.", "The structure's stability wasn't tested in HSE06."], "caution": "Some of these results are doubtful; see the notes after them.", "structure": {"cell": {"a": 3.859, "c": 33.795}, "sites": [["Al", "6c", 0, 0, 0.2522], ["Ge", "6c", 0, 0, 0.18], ["Se", "6c", 0, 0, 0.3827]], "relaxed_in": "r²SCAN+rVV10", "starting_structure": "a calculated one, made by putting other elements into a structure from the Materials Project or the Crystallography Open Database and relaxing it with the learned potential PET-OMat"}, "values": {"electronic_permittivity": 7.38, "refractive_index": 2.72, "principal_refractive_indices": [2.433, 2.848, 2.848], "birefringence": 0.415, "reflectance_below_the_gap": 0.213, "electronic_polarisability_Å3_per_formula_unit": 11.8, "electronic_permittivity_tensor": [[8.11, 0, 0], [0, 8.11, 0], [0, 0, 5.92]], "born_charges_e": [{"site": "Al", "mean": 2.05, "tensor": [[2.33, 0, 0], [0, 2.33, 0], [0, 0, 1.51]]}, {"site": "Ge", "mean": -0.16, "tensor": [[-0.04, 0, 0], [0, -0.04, 0], [0, 0, -0.41]]}, {"site": "Se", "mean": -1.89, "tensor": [[-2.28, 0, 0], [0, -2.28, 0], [0, 0, -1.1]]}]}, "ground_state": {"method": "r²SCAN+rVV10", "program": "dft", "energy_above_hull_meV_per_atom": 12, "magnetic_order": "none"}, "notes_on_the_results": {"notes": ["Those differ slightly, which adds to the error of any difference between the runs, and can by itself fail a check.", "The field's k-mesh was a little too coarse. So HSE06's response is corrected by two thirds of the change that r²SCAN shows from that mesh to a converged one, since HSE06's electronic permittivity changed by about that share in our tests. Uncorrected, the mean electronic permittivity is 7.17.", "Where the gap without exact exchange is narrow or closed, as it is here, HSE06's electronic permittivity can be far off.", "The remaining notes are on the crystal's structure and ground state.", "At its size, the gap in r²SCAN+rVV10 is typically 20 to 40% too narrow, by our tests, and can be under half the real one."]}, "run_times": {"this_property": ["HSE06 single point (6 atoms, 64 k-points): 10 s on 16 vCPUs (AMD EPYC).", "HSE06 DFPT permittivity and Born charges with their ground state (6 atoms, 64 k-points): 11 min on 16 vCPUs (AMD EPYC).", "r²SCAN DFPT permittivity and Born charges with their ground state (6 atoms, 64 k-points): 86 s on 4 vCPUs (AMD EPYC).", "r²SCAN DFPT permittivity and Born charges with their ground state (6 atoms, 169 k-points, 968-point k-mesh for the density and further k-points of its own for the field's response): 49 s on 16 vCPUs (AMD EPYC).", "Together these used 3.2 vCPU-hours."]}}